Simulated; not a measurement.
{"material": "amorphous Si₀.₉Lu₀.₁O₁.₉₅ on Si", "family": "amorphous insulators on silicon, germanium and other cubic channels", "design": {"channel": "Si", "host": "Si", "guest": "Lu", "share": 0.1, "nitrogen": 0}, "what": "one periodic stack of amorphous Si₀.₉Lu₀.₁O₁.₉₅ and Si(001), with two interfaces", "formula": "Lu4O98Si126", "method": "A stack is periodic, with two abrupt interfaces on Si(001), and has no native oxide, interlayer, hydrogen or fixed charge. The insulator has just enough extra anions to take the electrons of the faces' cut bonds. The insulator was melted and quenched between the faces by the learned potential PET-MAD, with every mass set to 25 u, under restraints that keep the channel whole, its back bonds free of anions, the anions apart and the film unpolarised. Then r²SCAN relaxed it for up to about eight steps at one k-point, with the channel's inner planes held, and lined up the two sides by the potentials at their atoms. The insulator's edges are medians over 6 cells of the glass alone, which PET-MAD quenched and r²SCAN relaxed. They are from PBE0 with 1/ε∞ of exact exchange, in one snapshot of PET-MAD's zero-point and 300 K vibrations. The channel's edges are HSE06's at r²SCAN's lattice, with the valence edge raised as spin–orbit coupling raises r²SCAN's. The code is our DFT code, but for the channel's lattice and spin–orbit shift and the glass's ε∞, which are VASP's.", "check_against_measurements": {"summary": "This method failed its check, against internal photoemission from one group on 12 channels and photoemission from seven groups on silicon. Between channels, a change in the insulator's conduction edge over the channel's valence edge was 0.68 eV off (root mean square), where 0.5 was allowed and predicting no change gives 0.70. A change of insulator was 0.69 eV off for electrons, against 0.64, and 0.87 for holes, against 0.92. Without silica, both were about twice as far off as predicting no change. Against internal photoemission, the conduction edges of insulators other than silica lay 0.5 eV too low on silicon, on average, and 0.5 eV too high on germanium. Barriers for holes were 0.7 eV too high on average, and Al₂O₃'s and HfO₂'s on silicon 0.9 to 2.3 eV too high. Nine of the alloy channels weren't compared, SiGe among them. The channel's gap, which the barrier for electrons subtracts, is unchecked, as are the density, the permittivity and the bonds.", "properties": {}}, "caveats": ["The potential feels no long-range field, and it sets where the ions near the interface end up, and so the interface's dipole. Melting eight pairs again in r²SCAN moved their mean barriers by up to 0.7 eV, and the standard errors leave that out.", "A stack has a gap if r²SCAN gives it over 0.3 eV at its one k-point. The others are averaged in, and the mean is unsound if they are the majority.", "By our own rule, a cell is partly crystallised if its cations' strongest Bragg peak is over half a perfect crystal's. Glassy ones have 0.15 to 0.4 of it, and some lie between.", "The hybrid's gaps of these glasses can miss those of real films by about 2 eV either way. Silica's is 9.9 eV against a measured 8.9 (Afanas'ev and Stesmans, 2000)."], "against_photoemission": "This very pair wasn't compared. In the check's SiO₂ on Si, the insulator's conduction edge over the channel's valence edge is 0.11 eV below the median of 3 series of measurements (whose values span 0.2 eV), and the barrier for holes is 1.13 eV above the median of 5 series of measurements (whose values span 0.5 eV). This design may miss by another amount.", "this_stack": {"electron_barrier_ev": 3.017, "hole_barrier_ev": 4.775, "r2scan_gap_at_one_k_point_ev": 0.53}, "mean_of_all_stacks": {"electron_barrier_ev": 2.852, "hole_barrier_ev": 4.941, "percent_with_a_gap": 90.0}, "partly_crystallised": false, "strongest_bragg_peak_of_the_cations": 0.183, "mean_atom_of_the_channel_faces": {"bonds_to_insulator_anions": 1.875, "bonds_to_insulator_cations": 0.0, "bonds_along_the_face": 0.125, "share_with_under_four_bonds": 0.062}, "largest_force_left_ev_angstrom": 0.069, "quench_ps": 13.8, "structure_from_learned_potential": {"lattice_angstrom": [[10.88, 0.0, 0.0], [0.0, 10.88, 0.0], [0.0, 0.0, 33.105]], "sites_fractional": [["Si", 0.0491, 0.0584, 0.4096], ["Si", 0.2056, 0.2165, 0.407], ["Si", 0.977, 0.4675, 0.4021], ["Si", 0.2587, 0.8119, 0.4271], ["Si", 0.4859, 0.9661, 0.4132], ["Si", 0.7723, 0.2619, 0.4066], ["Si", 0.5265, 0.5197, 0.4133], ["Si", 0.7462, 0.713, 0.4186], ["Si", 0.127, 0.3677, 0.3646], ["Si", 0.3752, 0.118, 0.3731], ["Si", 0.1284, 0.8853, 0.3744], ["Si", 0.4003, 0.6112, 0.365], ["Si", 0.6227, 0.3738, 0.3701], ["Si", 0.8829, 0.1224, 0.3684], ["Si", 0.6407, 0.8686, 0.3749], ["Si", 0.8734, 0.6225, 0.3685], ["Si", 0.9982, 0.2479, 0.3255], ["Si", 0.2509, 0.0009, 0.3293], ["Si", 0.0031, 0.7545, 0.3314], ["Si", 0.253, 0.502, 0.3285], ["Si", 0.4955, 0.2472, 0.3305], ["Si", 0.7526, 0.996, 0.3303], ["Si", 0.5103, 0.7559, 0.3292], ["Si", 0.7467, 0.4989, 0.328], ["Si", 0.125, 0.125, 0.2876], ["Si", 0.375, 0.375, 0.2876], ["Si", 0.125, 0.625, 0.2876], ["Si", 0.375, 0.875, 0.2876], ["Si", 0.625, 0.125, 0.2876], ["Si", 0.875, 0.375, 0.2876], ["Si", 0.625, 0.625, 0.2876], ["Si", 0.875, 0.875, 0.2876], ["Si", 0.0, 0.0, 0.2465], ["Si", 0.25, 0.25, 0.2465], ["Si", 0.0, 0.5, 0.2465], ["Si", 0.25, 0.75, 0.2465], ["Si", 0.5, 0.0, 0.2465], ["Si", 0.75, 0.25, 0.2465], ["Si", 0.5, 0.5, 0.2465], ["Si", 0.75, 0.75, 0.2465], ["Si", 0.125, 0.375, 0.2054], ["Si", 0.375, 0.125, 0.2054], ["Si", 0.125, 0.875, 0.2054], ["Si", 0.375, 0.625, 0.2054], ["Si", 0.625, 0.375, 0.2054], ["Si", 0.875, 0.125, 0.2054], ["Si", 0.625, 0.875, 0.2054], ["Si", 0.875, 0.625, 0.2054], ["Si", 0.0, 0.25, 0.1643], ["Si", 0.25, 0.0, 0.1643], ["Si", 0.0, 0.75, 0.1643], ["Si", 0.25, 0.5, 0.1643], ["Si", 0.5, 0.25, 0.1643], ["Si", 0.75, 0.0, 0.1643], ["Si", 0.5, 0.75, 0.1643], ["Si", 0.75, 0.5, 0.1643], ["Si", 0.125, 0.125, 0.1232], ["Si", 0.375, 0.375, 0.1232], ["Si", 0.125, 0.625, 0.1232], ["Si", 0.375, 0.875, 0.1232], ["Si", 0.625, 0.125, 0.1232], ["Si", 0.875, 0.375, 0.1232], ["Si", 0.625, 0.625, 0.1232], ["Si", 0.875, 0.875, 0.1232], ["Si", 0.9966, 0.0069, 0.0841], ["Si", 0.2461, 0.253, 0.0815], ["Si", 0.9971, 0.5046, 0.0799], ["Si", 0.2454, 0.7514, 0.0812], ["Si", 0.4949, 0.0031, 0.0846], ["Si", 0.7425, 0.257, 0.0836], ["Si", 0.4962, 0.5007, 0.0789], ["Si", 0.7457, 0.747, 0.0827], ["Si", 0.1201, 0.3729, 0.0394], ["Si", 0.3796, 0.132, 0.0418], ["Si", 0.1035, 0.8749, 0.0419], ["Si", 0.3632, 0.6251, 0.0382], ["Si", 0.6178, 0.3652, 0.0373], ["Si", 0.8707, 0.1332, 0.0457], ["Si", 0.6093, 0.8693, 0.0458], ["Si", 0.8598, 0.6239, 0.0376], ["Si", 0.9716, 0.2648, 0.0001], ["Si", 0.271, 0.9728, 0.0145], ["Si", 0.9345, 0.7981, 0.002], ["Si", 0.2543, 0.4821, 0.9971], ["Si", 0.5324, 0.2029, 0.9952], ["Si", 0.7368, 0.0036, 0.013], ["Si", 0.4703, 0.775, 0.9999], ["Si", 0.7606, 0.4671, 0.9962], ["O", 0.5413, 0.7257, 0.5475], ["Si", 0.6862, 0.1404, 0.5758], ["Si", 0.5523, 0.5812, 0.5628], ["Si", 0.3405, 0.0375, 0.8452], ["O", 0.2448, 0.1362, 0.826], ["O", 0.0704, 0.1613, 0.8814], ["O", 0.1674, 0.7377, 0.9141], ["O", 0.6127, 0.9272, 0.7643], ["Si", 0.4275, 0.4463, 0.7244], ["Si", 0.1346, 0.6, 0.4661], ["O", 0.8821, 0.6931, 0.5414], ["O", 0.6057, 0.3486, 0.4948], ["O", 0.561, 0.1332, 0.6721], ["O", 0.9275, 0.9008, 0.5081], ["O", 0.2239, 0.5317, 0.8887], ["Si", 0.3319, 0.2623, 0.6655], ["O", 0.389, 0.3106, 0.7094], ["O", 0.9096, 0.8609, 0.6002], ["O", 0.3631, 0.4074, 0.9788], ["O", 0.8538, 0.6397, 0.6241], ["O", 0.5509, 0.0961, 0.5923], ["O", 0.3752, 0.4515, 0.8323], ["O", 0.1011, 0.3179, 0.5229], ["O", 0.5909, 0.1685, 0.7686], ["O", 0.84, 0.9469, 0.7367], ["O", 0.3547, 0.3191, 0.507], ["Si", 0.1, 0.1203, 0.9271], ["O", 0.0439, 0.3397, 0.7424], ["O", 0.6433, 0.0984, 0.9889], ["Lu", 0.2743, 0.7285, 0.8575], ["O", 0.763, 0.684, 0.8909], ["O", 0.606, 0.531, 0.825], ["Si", 0.4652, 0.5704, 0.829], ["O", 0.4072, 0.6596, 0.7932], ["Si", 0.5544, 0.8381, 0.6434], ["O", 0.676, 0.2624, 0.608], ["Si", 0.269, 0.4096, 0.8636], ["O", 0.8728, 0.3699, 0.9862], ["O", 0.409, 0.9472, 0.532], ["O", 0.6974, 0.1594, 0.5287], ["O", 0.9667, 0.689, 0.7535], ["O", 0.9777, 0.4562, 0.6513], ["O", 0.7181, 0.3336, 0.8021], ["O", 0.4785, 0.2095, 0.9497], ["O", 0.2123, 0.503, 0.4918], ["O", 0.7919, 0.8014, 0.7959], ["Si", 0.8207, 0.9548, 0.6242], ["Si", 0.0476, 0.8336, 0.9196], ["O", 0.4334, 0.292, 0.6301], ["O", 0.6918, 0.5074, 0.9561], ["O", 0.2904, 0.7741, 0.546], ["Si", 0.7301, 0.1951, 0.7826], ["O", 0.4526, 0.0173, 0.8143], ["O", 0.0138, 0.1897, 0.9593], ["O", 0.459, 0.8483, 0.6061], ["O", 0.2093, 0.7185, 0.7395], ["Lu", 0.6066, 0.6251, 0.9168], ["O", 0.033, 0.0448, 0.4584], ["Si", 0.2709, 0.8998, 0.5181], ["O", 0.057, 0.6636, 0.602], ["O", 0.2702, 0.9127, 0.8544], ["O", 0.4163, 0.0469, 0.7364], ["O", 0.4547, 0.648, 0.8706], ["Si", 0.7565, 0.9336, 0.7765], ["Si", 0.0216, 0.0161, 0.5064], ["O", 0.0309, 0.5209, 0.4437], ["Si", 0.5162, 0.0392, 0.7715], ["Si", 0.5453, 0.5616, 0.6511], ["Si", 0.4707, 0.4078, 0.4963], ["Si", 0.3656, 0.1947, 0.9191], ["Lu", 0.788, 0.4348, 0.6102], ["O", 0.8209, 0.7349, 0.4614], ["O", 0.0164, 0.1831, 0.8023], ["O", 0.7668, 0.5606, 0.7691], ["Lu", 0.1181, 0.4353, 0.6971], ["O", 0.0562, 0.7064, 0.4886], ["O", 0.2408, 0.1445, 0.9417], ["O", 0.6331, 0.6164, 0.4284], ["O", 0.3301, 0.3195, 0.8959], ["O", 0.9867, 0.7648, 0.9577], ["Si", 0.1242, 0.5882, 0.9204], ["O", 0.8557, 0.3237, 0.5017], ["O", 0.1846, 0.6308, 0.8116], ["O", 0.1513, 0.9827, 0.5287], ["O", 0.9105, 0.6244, 0.8293], ["O", 0.5469, 0.4472, 0.7543], ["O", 0.5206, 0.0275, 0.4534], ["Si", 0.9928, 0.5979, 0.6414], ["Si", 0.071, 0.7369, 0.7224], ["Si", 0.2142, 0.3525, 0.4941], ["O", 0.8338, 0.9063, 0.9906], ["O", 0.5316, 0.7414, 0.9579], ["O", 0.3609, 0.8803, 0.9905], ["Si", 0.8991, 0.6716, 0.8755], ["O", 0.0485, 0.8723, 0.7062], ["O", 0.77, 0.0612, 0.804], ["Si", 0.9516, 0.9856, 0.7073], ["O", 0.15, 0.5443, 0.9653], ["O", 0.2966, 0.4984, 0.7462], ["O", 0.4687, 0.5133, 0.5293], ["O", 0.987, 0.5774, 0.9027], ["Si", 0.9841, 0.2132, 0.7547], ["O", 0.403, 0.0936, 0.8858], ["O", 0.6551, 0.4673, 0.6561], ["O", 0.2295, 0.6665, 0.4346], ["O", 0.6892, 0.8985, 0.636], ["O", 0.4396, 0.5352, 0.686], ["O", 0.5855, 0.7034, 0.6595], ["O", 0.0805, 0.9721, 0.9301], ["Si", 0.5492, 0.2011, 0.6283], ["O", 0.2502, 0.8795, 0.4701], ["Si", 0.2699, 0.6253, 0.7727], ["O", 0.73, 0.2003, 0.4488], ["Si", 0.4448, 0.0476, 0.6886], ["O", 0.4787, 0.9086, 0.6784], ["Si", 0.1179, 0.2054, 0.8367], ["O", 0.9634, 0.1286, 0.5302], ["O", 0.2055, 0.327, 0.6576], ["O", 0.8953, 0.0067, 0.6629], ["Si", 0.9605, 0.2782, 0.535], ["O", 0.4497, 0.4627, 0.4505], ["O", 0.6879, 0.529, 0.5666], ["O", 0.8732, 0.3693, 0.416], ["O", 0.4812, 0.5661, 0.6064], ["O", 0.325, 0.112, 0.6684], ["Si", 0.9228, 0.7209, 0.587], ["Si", 0.4323, 0.8206, 0.5591], ["O", 0.3978, 0.8363, 0.4116], ["Si", 0.8576, 0.669, 0.7863], ["O", 0.1522, 0.3503, 0.8413], ["Si", 0.6639, 0.4634, 0.7851], ["O", 0.0265, 0.1012, 0.7251], ["O", 0.9148, 0.3252, 0.5773], ["O", 0.0646, 0.6423, 0.6833], ["O", 0.9678, 0.8083, 0.8796], ["Si", 0.9184, 0.7569, 0.4983], ["O", 0.799, 0.0622, 0.5921], ["Si", 0.7236, 0.26, 0.4936], ["O", 0.8351, 0.2162, 0.7491], ["O", 0.1985, 0.2811, 0.4514]]}, "structure_after_r2scan": {"lattice_angstrom": [[10.88, 0.0, 0.0], [0.0, 10.88, 0.0], [0.0, 0.0, 33.105]], "sites_fractional": [["Si", 0.0546, 0.0637, 0.4092], ["Si", 0.2108, 0.2189, 0.4062], ["Si", 0.9783, 0.468, 0.4011], ["Si", 0.2607, 0.814, 0.4258], ["Si", 0.4873, 0.9678, 0.4119], ["Si", 0.7732, 0.265, 0.4056], ["Si", 0.5314, 0.5221, 0.4126], ["Si", 0.7492, 0.7155, 0.417], ["Si", 0.1288, 0.368, 0.3645], ["Si", 0.378, 0.119, 0.3731], ["Si", 0.1281, 0.8891, 0.3738], ["Si", 0.4017, 0.6143, 0.3651], ["Si", 0.6238, 0.3753, 0.3688], ["Si", 0.8839, 0.1226, 0.3689], ["Si", 0.6441, 0.8703, 0.3752], ["Si", 0.8761, 0.6239, 0.3682], ["Si", 0.9989, 0.2483, 0.3256], ["Si", 0.253, 0.0033, 0.3291], ["Si", 0.0045, 0.756, 0.331], ["Si", 0.2534, 0.503, 0.3285], ["Si", 0.4955, 0.2475, 0.3299], ["Si", 0.7539, 0.997, 0.33], ["Si", 0.5132, 0.7587, 0.3294], ["Si", 0.7487, 0.5008, 0.3276], ["Si", 0.125, 0.125, 0.2876], ["Si", 0.375, 0.375, 0.2876], ["Si", 0.125, 0.625, 0.2876], ["Si", 0.375, 0.875, 0.2876], ["Si", 0.625, 0.125, 0.2876], ["Si", 0.875, 0.375, 0.2876], ["Si", 0.625, 0.625, 0.2876], ["Si", 0.875, 0.875, 0.2876], ["Si", 0.0, 0.0, 0.2465], ["Si", 0.25, 0.25, 0.2465], ["Si", 0.0, 0.5, 0.2465], ["Si", 0.25, 0.75, 0.2465], ["Si", 0.5, 0.0, 0.2465], ["Si", 0.75, 0.25, 0.2465], ["Si", 0.5, 0.5, 0.2465], ["Si", 0.75, 0.75, 0.2465], ["Si", 0.125, 0.375, 0.2054], ["Si", 0.375, 0.125, 0.2054], ["Si", 0.125, 0.875, 0.2054], ["Si", 0.375, 0.625, 0.2054], ["Si", 0.625, 0.375, 0.2054], ["Si", 0.875, 0.125, 0.2054], ["Si", 0.625, 0.875, 0.2054], ["Si", 0.875, 0.625, 0.2054], ["Si", 0.0, 0.25, 0.1643], ["Si", 0.25, 0.0, 0.1643], ["Si", 0.0, 0.75, 0.1643], ["Si", 0.25, 0.5, 0.1643], ["Si", 0.5, 0.25, 0.1643], ["Si", 0.75, 0.0, 0.1643], ["Si", 0.5, 0.75, 0.1643], ["Si", 0.75, 0.5, 0.1643], ["Si", 0.125, 0.125, 0.1232], ["Si", 0.375, 0.375, 0.1232], ["Si", 0.125, 0.625, 0.1232], ["Si", 0.375, 0.875, 0.1232], ["Si", 0.625, 0.125, 0.1232], ["Si", 0.875, 0.375, 0.1232], ["Si", 0.625, 0.625, 0.1232], ["Si", 0.875, 0.875, 0.1232], ["Si", 0.9986, 0.0057, 0.0844], ["Si", 0.2469, 0.2528, 0.0814], ["Si", 0.9977, 0.5039, 0.08], ["Si", 0.2483, 0.7486, 0.0811], ["Si", 0.4959, 0.0015, 0.0844], ["Si", 0.7445, 0.2557, 0.0834], ["Si", 0.4978, 0.4994, 0.0791], ["Si", 0.7474, 0.7458, 0.0824], ["Si", 0.12, 0.3725, 0.0393], ["Si", 0.3822, 0.1336, 0.0411], ["Si", 0.1066, 0.8742, 0.0421], ["Si", 0.3675, 0.6236, 0.0376], ["Si", 0.6208, 0.3658, 0.0372], ["Si", 0.8742, 0.1322, 0.0458], ["Si", 0.6122, 0.869, 0.0457], ["Si", 0.8629, 0.624, 0.0368], ["Si", 0.9727, 0.2643, 0.0001], ["Si", 0.2779, 0.9691, 0.0158], ["Si", 0.9399, 0.7984, 0.0016], ["Si", 0.2578, 0.4789, 0.9979], ["Si", 0.54, 0.2018, 0.996], ["Si", 0.7414, 0.0023, 0.0135], ["Si", 0.4754, 0.7742, 0.9999], ["Si", 0.7639, 0.4674, 0.9959], ["O", 0.554, 0.7336, 0.5475], ["Si", 0.6969, 0.1446, 0.5748], ["Si", 0.5631, 0.5885, 0.5621], ["Si", 0.3595, 0.0517, 0.8441], ["O", 0.2558, 0.1447, 0.8265], ["O", 0.0781, 0.1704, 0.881], ["O", 0.1825, 0.7453, 0.9153], ["O", 0.6259, 0.9379, 0.767], ["Si", 0.4411, 0.4531, 0.7229], ["Si", 0.138, 0.6013, 0.4638], ["O", 0.8883, 0.6977, 0.5398], ["O", 0.6129, 0.351, 0.4973], ["O", 0.5743, 0.1423, 0.6712], ["O", 0.9361, 0.9043, 0.5069], ["O", 0.2442, 0.5405, 0.8894], ["Si", 0.3433, 0.2661, 0.6643], ["O", 0.4005, 0.318, 0.7078], ["O", 0.9212, 0.8679, 0.598], ["O", 0.3577, 0.3939, 0.9786], ["O", 0.8643, 0.6482, 0.623], ["O", 0.5625, 0.0992, 0.5918], ["O", 0.3905, 0.4628, 0.8313], ["O", 0.1079, 0.3234, 0.5213], ["O", 0.6168, 0.1789, 0.7615], ["O", 0.8492, 0.9598, 0.7344], ["O", 0.3619, 0.3266, 0.5082], ["Si", 0.1078, 0.129, 0.9269], ["O", 0.0706, 0.3478, 0.7404], ["O", 0.6494, 0.0972, 0.9889], ["Lu", 0.2888, 0.7377, 0.858], ["O", 0.7818, 0.6892, 0.8907], ["O", 0.6206, 0.5394, 0.8231], ["Si", 0.4806, 0.5815, 0.8271], ["O", 0.4262, 0.6664, 0.7899], ["Si", 0.5694, 0.8451, 0.6431], ["O", 0.6843, 0.2696, 0.6058], ["Si", 0.2878, 0.4188, 0.8637], ["O", 0.8745, 0.3687, 0.9852], ["O", 0.4186, 0.9517, 0.5315], ["O", 0.7072, 0.1576, 0.5275], ["O", 0.9823, 0.694, 0.7521], ["O", 0.9911, 0.4659, 0.6501], ["O", 0.7337, 0.3439, 0.8], ["O", 0.4904, 0.2118, 0.9499], ["O", 0.2194, 0.5077, 0.4897], ["O", 0.8115, 0.8132, 0.7942], ["Si", 0.8356, 0.9618, 0.6233], ["Si", 0.0611, 0.8401, 0.9198], ["O", 0.4432, 0.2963, 0.6285], ["O", 0.6978, 0.5095, 0.9553], ["O", 0.3023, 0.7779, 0.5471], ["Si", 0.7513, 0.2079, 0.7792], ["O", 0.4779, 0.0605, 0.815], ["O", 0.0154, 0.1897, 0.9591], ["O", 0.4725, 0.8562, 0.6062], ["O", 0.2239, 0.7225, 0.7375], ["Lu", 0.6206, 0.6322, 0.9158], ["O", 0.0431, 0.0497, 0.4581], ["Si", 0.2816, 0.9008, 0.5177], ["O", 0.0665, 0.6696, 0.5994], ["O", 0.3039, 0.9168, 0.846], ["O", 0.433, 0.0555, 0.7364], ["O", 0.471, 0.6607, 0.8684], ["Si", 0.7721, 0.9455, 0.7756], ["Si", 0.0315, 0.0185, 0.506], ["O", 0.034, 0.5197, 0.4428], ["Si", 0.5356, 0.0566, 0.7708], ["Si", 0.5564, 0.5684, 0.65], ["Si", 0.479, 0.4128, 0.4966], ["Si", 0.3749, 0.2042, 0.9203], ["Lu", 0.7997, 0.4404, 0.6097], ["O", 0.8257, 0.7407, 0.4597], ["O", 0.0325, 0.1979, 0.8015], ["O", 0.7802, 0.5723, 0.7674], ["Lu", 0.1375, 0.4461, 0.6947], ["O", 0.0607, 0.7086, 0.4864], ["O", 0.2456, 0.1633, 0.9416], ["O", 0.6374, 0.6182, 0.4281], ["O", 0.3551, 0.3276, 0.8942], ["O", 0.9949, 0.7715, 0.9568], ["Si", 0.1408, 0.5948, 0.9205], ["O", 0.8632, 0.3223, 0.5004], ["O", 0.2039, 0.6409, 0.8108], ["O", 0.1614, 0.9834, 0.5277], ["O", 0.9251, 0.6326, 0.8279], ["O", 0.5623, 0.4552, 0.752], ["O", 0.5179, 0.023, 0.4535], ["Si", 0.0042, 0.6075, 0.6397], ["Si", 0.0854, 0.7443, 0.7212], ["Si", 0.2228, 0.3574, 0.4932], ["O", 0.8375, 0.9051, 0.9904], ["O", 0.536, 0.7412, 0.9575], ["O", 0.3643, 0.8784, 0.9899], ["Si", 0.9172, 0.6781, 0.8744], ["O", 0.063, 0.8815, 0.7072], ["O", 0.7901, 0.0758, 0.8015], ["Si", 0.9659, 0.9945, 0.7066], ["O", 0.1595, 0.5479, 0.9652], ["O", 0.3119, 0.5048, 0.7456], ["O", 0.4795, 0.5227, 0.5281], ["O", 0.0066, 0.5833, 0.9005], ["Si", 0.0052, 0.2244, 0.7534], ["O", 0.4052, 0.096, 0.8882], ["O", 0.6648, 0.4724, 0.6553], ["O", 0.2297, 0.6675, 0.4312], ["O", 0.7051, 0.9038, 0.6356], ["O", 0.4495, 0.5419, 0.6844], ["O", 0.5982, 0.7093, 0.6588], ["O", 0.0979, 0.9789, 0.9285], ["Si", 0.5599, 0.2068, 0.6269], ["O", 0.2604, 0.8733, 0.4702], ["Si", 0.2871, 0.6333, 0.7715], ["O", 0.7288, 0.2048, 0.4479], ["Si", 0.4605, 0.0549, 0.6884], ["O", 0.4969, 0.9164, 0.6787], ["Si", 0.1308, 0.2163, 0.8372], ["O", 0.9749, 0.1311, 0.5303], ["O", 0.2161, 0.3289, 0.6559], ["O", 0.914, 0.012, 0.6615], ["Si", 0.9689, 0.2806, 0.5337], ["O", 0.4589, 0.4627, 0.4503], ["O", 0.6982, 0.535, 0.5665], ["O", 0.8736, 0.3716, 0.4158], ["O", 0.4916, 0.573, 0.6056], ["O", 0.3392, 0.1161, 0.668], ["Si", 0.9318, 0.7275, 0.585], ["Si", 0.4437, 0.8272, 0.5593], ["O", 0.3979, 0.8378, 0.4087], ["Si", 0.8725, 0.6786, 0.7851], ["O", 0.1684, 0.3604, 0.8426], ["Si", 0.6785, 0.4732, 0.7831], ["O", 0.0425, 0.1086, 0.7248], ["O", 0.9232, 0.3301, 0.5759], ["O", 0.0765, 0.6553, 0.6809], ["O", 0.9872, 0.8142, 0.8785], ["Si", 0.9239, 0.761, 0.4963], ["O", 0.8111, 0.0715, 0.5924], ["Si", 0.7293, 0.2614, 0.4931], ["O", 0.8572, 0.2341, 0.7465], ["O", 0.2118, 0.2836, 0.4508]]}, "definitions": "The barrier for holes is the channel's valence edge less the insulator's, and that for electrons is the insulator's conduction edge less the channel's. By our own rule, the glass's valence edge passes over one filled level for every 20 anions, which in oxides usually puts it 0.2 to 0.7 eV under the highest, and with nitrogen can put it further. Its conduction edge passes over up to as many empty levels that are spread over fewer than ten atoms.", "run_times": ["r²SCAN and HSE06 on the channel's crystal in our DFT code (8 atoms): 26 s on 16 vCPUs (Intel Xeon).", "melt, quench and vibrations of the glass with PET-MAD, 6 runs (115 atoms): 2,272 to 2,447 s each on 4 vCPUs (AMD EPYC).", "r²SCAN relaxation of the glass in our DFT code, 6 runs (115 atoms): 280 to 426 s each on 16 vCPUs (AMD EPYC, Intel Xeon).", "levels of the glass in our DFT code, once with HSE06 and twice with dielectric-dependent PBE0, 6 runs (115 atoms): 407 to 612 s each on 16 vCPUs (AMD EPYC, Intel Xeon).", "melt and quench of the insulator on the channel with PET-MAD, 10 runs (228 atoms): 899 to 1,506 s each on 16 vCPUs (AMD EPYC, Intel Xeon).", "r²SCAN relaxation of the stack in our DFT code, 10 runs (228 atoms): 119 to 189 s each on 16 vCPUs (AMD EPYC, Intel Xeon)."]}